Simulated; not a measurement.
{"formula": "Pb3O2(SO4)", "space_group": "Cmcm", "property": "spin–orbit splittings at the band edges", "method": {"name": "r²SCAN with spin–orbit coupling", "program": "dft", "known_error": "In our tests on 11 semiconductors with no atom heavier than tellurium, r²SCAN's split-off energies were typically 5% under the measured ones (in Carrier and Wei, arXiv:cond-mat/0403409), while its gaps are usually too narrow, and its spin splittings have had only one test against measurement (Sakano et al., arXiv:1205.3005)."}, "notes": ["The bands, and so the gap, were made self-consistent with spin–orbit coupling, with no atom moved.", "The crystal has an inversion, which with time reversal keeps every level twofold, so no band's spins are split.", "Coordinates of k are in the reciprocal axes of the conventional cell.", "The remaining notes are on the crystal's structure and ground state.", "The gap in r²SCAN+rVV10 is typically 20 to 30% too narrow, by our tests.", "With spin–orbit coupling a gap in r²SCAN+rVV10 is usually too narrow, so it needn't be nearer the real one than the gap without."], "caution": "The crystal's structure or ground state is in some doubt; see the notes after the results.", "values": {"r²SCAN_gap_without_the_coupling_eV": 3.14, "r²SCAN_gap_with_the_coupling_eV": 2.98, "valence_top_at": "near k = (0, 0, 0.33)", "conduction_bottom_at": "near k = (0, 0.75, 0)", "valence_spin_splitting_meV": 0, "valence_spin_splitting_coefficient_α_eV_Å": 0, "conduction_spin_splitting_meV": 0, "conduction_spin_splitting_coefficient_α_eV_Å": 0}, "structure": {"cell": {"a": 10.247, "b": 11.634, "c": 5.872}, "sites": [["Pb", "4c", 0, 0.1067, 0.25], ["Pb", "8g", 0.2439, 0.3949, 0.25], ["S", "4c", 0, 0.6363, 0.25], ["O", "8e", 0.1418, 0, 0], ["O", "8f", 0, 0.2922, 0.5434], ["O", "8g", 0.1197, 0.5635, 0.25]], "relaxed_in": "r²SCAN+rVV10", "starting_structure": "a calculated one from the Materials Project"}, "ground_state": {"method": "r²SCAN+rVV10", "program": "dft", "energy_above_hull_meV_per_atom": 49, "magnetic_order": "none"}, "notes_on_the_results": {"notes": ["Without the coupling, neither edge is a threefold level that lies clear of the other bands, so no split-off energy is given.", "The remaining notes are on the crystal's structure and ground state.", "Another structure of this formula, a measured one (COD 8103588) in space group P2_1/m, lies 44 meV per atom below the crystal."]}, "run_times": {"this_property": ["r²SCAN single point, 2 runs (20 atoms): 11 s (32 k-points) and 23 s (120 k-points) on 4 vCPUs (AMD EPYC).", "r²SCAN single point with band energies (20 atoms, 32 k-points, bands at 46 k-points): 9 s on 16 vCPUs (AMD EPYC).", "r²SCAN single point with band energies (20 atoms, 32 k-points, bands at 12 k-points): 17 s on 4 vCPUs (AMD EPYC).", "r²SCAN+SOC single point with band energies (20 atoms, 32 k-points, with a search for the band edges over many further k-points): 18 s on 16 vCPUs (AMD EPYC).", "Together these used 11 vCPU-minutes."]}}